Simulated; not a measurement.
{"formula": "HfFeAl", "space_group": "Imma", "property": "magnetic moments under pressure", "method": {"name": "r²SCAN, from cells of slightly less and more volume with the shape and atoms relaxed, at 0 K", "program": "dft", "known_error": "In our tests of r²SCAN on three strongly magnetic metals, the net moment's fall with pressure was within 12% of the measured one in two of them, but three times too small in YFe₂, and in 29 crystals whose d ln m/d ln V was 1 or more, another meta-GGA found no magnetic order in half, and typically differed by a factor of two in the rest."}, "notes": ["The values leave out spin–orbit coupling.", "The remaining notes are on the crystal's structure and ground state.", "r²SCAN puts the magnetic metals Cr, Fe and Co too low in energy beside many of their compounds, so one that has been made can seem unstable, most of all where that element is among its competing phases.", "r²SCAN can give a metal moments that are too large, or that the real one lacks, and can choose the wrong order."], "values": {"log_moment_slope_with_log_volume": 1.45, "hydrostatic_bulk_modulus_GPa": 135}, "structure": {"cell": {"a": 5.082, "b": 5.172, "c": 7.144}, "sites": [["Hf", "4e", 0, 0.25, 0.6196], ["Fe", "4c", 0.25, 0.25, 0.25], ["Al", "4a", 0, 0, 0]], "relaxed_in": "r²SCAN", "starting_structure": "a calculated one from the Alexandria database"}, "ground_state": {"method": "r²SCAN", "program": "dft", "energy_above_hull_meV_per_atom": 9, "magnetic_order": "ferromagnetic"}, "notes_on_the_results": {"notes": ["With 2% less and more volume (steps of 0.02 in ln V), and the shape and atoms relaxed, in the same magnetic order, the pressure changes by +2.82 and −2.58 GPa, which is a bulk modulus of 135 GPa. Each 1% of volume changes a by 0.31%, b by 0.33% and c by 0.37%.", "The integral of the spin density's size, which is 1.10 μB per atom, changes by −2.89% when squeezed and by +2.92% when stretched, so d ln m/d ln V is 1.45. The net moment changes by −0.023 and +0.027 μB per formula unit."]}, "run_times": {"this_property": ["r²SCAN relaxation in a fixed cell, 6 runs (6 atoms, 10×10×10 k-mesh, spin-polarised): from 18 s (1 step) to 26 s (3 steps) on 16 vCPUs (Intel Xeon), summing to 2.2 min."]}}